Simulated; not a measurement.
{"formula": "CeNiGa6", "space_group": "P4/mmm", "property": "a calculation that gave no result", "of": {"calculation": "small strains"}, "method": {"name": "small strains, for the crystal as relaxed in r²SCAN", "program": "The DFT code for the ground state"}, "notes": ["The remaining notes are on the crystal's structure and ground state.", "r²SCAN leaves the 4f electron of trivalent Ce at the Fermi level, which can make an insulator a metal. A partly filled 4f shell has several states in r²SCAN, and a calculation can end in one that is up to 0.1 eV per atom above the lowest.", "r²SCAN can give a metal moments that are too large, or that the real one lacks, and can choose the wrong order."], "caution": "The crystal's structure or ground state is in some doubt; see the notes after the results.", "structure": {"cell": {"a": 4.253, "c": 7.821}, "sites": [["Ce", "1a", 0, 0, 0], ["Ni", "1b", 0, 0, 0.5], ["Ga", "2h", 0.5, 0.5, 0.1527], ["Ga", "4i", 0, 0.5, 0.3362]], "relaxed_in": "r²SCAN", "starting_structure": "a calculated one from the Materials Project"}, "ground_state": {"method": "r²SCAN", "program": "dft", "energy_above_hull_meV_per_atom": 0, "magnetic_order": "antiferromagnetic", "kind_of_order_is_decided_in_this_method": false}, "notes_on_the_results": {"notes": ["A strained cell's electrons did not reach self-consistency.", "The remaining notes are on the crystal's structure and ground state.", "The magnetic order is undecided, since the states that were compared may fill their orbitals differently."]}, "run_times": {"this_calculation": ["r²SCAN relaxation in a fixed cell for the elastic constants, with its SCF unconverged, 7 runs (16 atoms, 1,089 k-points, spin-polarised): from 17 min to 47 min (2 steps) on 16 vCPUs (AMD EPYC), summing to 3.6 h."]}}